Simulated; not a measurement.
{"fragment": "CH3CH2CH2CH2", "formula": "C4H9", "face": "ZrSi₂(021)", "about": "Part of a network of reactions for the thermal atomic layer deposition of ZrSi2 on itself. The slab was cut from the crystal at rev-vdW-DF2's lattice (a = 3.698, b = 14.789, c = 3.674 Å), and is 8.9 Å thick, with its lowest 56% of atoms held and Si outermost. In rev-vdW-DF2 it had the lowest surface energy, by only 2.8%, of 36 endings of 9 low-index faces that aren't polar, each in its smallest cell, at chemical potentials midway between those of the film's equilibria with its two neighbouring solids. In rev-vdW-DF2's tests of this slab with Cl, CO and an adatom, a finer k-mesh than the energies' moved an energy of adsorption by up to 0.02 eV (1.3%), a wider cell (where the site was the same) by 0.03 eV (2.3%), and more held layers by 0.10 eV (7.1%), where the percentages are of those energies' mean size. By rev-vdW-DF2's static energies this ending would take up more Si even at the film's Si-poor limit, so a lone fragment here binds to a face that would probably be partly covered.", "method": "Plane-wave PAW DFT. rev-vdW-DF2 made the structures and vibrations, from starts that learned potentials proposed, and r²SCAN+rVV10, optB88-vdW and RPBE are single points on those structures. optB88-vdW is close kin to rev-vdW-DF2, so their agreement shows little, and RPBE has no dispersion, so it binds large fragments too weakly. A star marks what is adsorbed. Each fragment is alone in its cell on a clean face, where a film that grows is crowded and rough. Energies are electronic, with no zero-point energy unless they say so. The slab is Zr18Si36, with its lowest 30 atoms held, in a cell of 0.92 nm² by 27.5 Å, with a dipole correction. Its k-mesh is 2×2 shifted for structures and 3×3 for energies, which are extrapolated from a Gaussian smearing of 0.2 eV. Each energy had a search for lower electronic states. rev-vdW-DF2's also tested for a magnet, and the other methods have spin only where it found one. Free molecules and solids were relaxed in rev-vdW-DF2 too, in cells and meshes of their own, and each method has one cutoff for them and the slab. Atoms count as bonded within 1.22 times the sum of their covalent radii plus 0.1 Å, and hollows of different stacking aren't told apart. Wavenumbers are with the slab held still, so by the reduced mass the stretch of a bond to one of its atoms is too low, by up to about half where that atom is much the lighter.", "search": "The learned potential PET-MAD relaxed 112 starts, which were made by docking it at random sites. It then tried 64 changes to the lowest. Another learned potential relaxed 144 more starts. DFT relaxed 5 of the proposed structures.", "known_errors": ["Against 9 binding energies of H, O and small molecules on Ru, Rh and Ir, derived from measurements, the mean absolute error was 0.33 eV (29% of the mean size) in rev-vdW-DF2, 0.49 (43%) in r²SCAN+rVV10, 0.33 (29%) in optB88-vdW and 0.29 (25%) in RPBE. In rev-vdW-DF2, all of them were too strong. RPBE's error is mostly that of NH₃ and two alkanes, which it binds too weakly or not at all. In rev-vdW-DF2, 7 differences between them of over 0.2 eV (0.61 on average) were 25% off, and 100% had the right sign. So rev-vdW-DF2 missed our pass mark (0.2 eV and 25%, with differences under 50% off and 85% right in sign). Trends between faces are barely tested. No measured case had a halogen, a precursor or a large ligand, or was on Mo or a compound.", "A random 75 early fragments were searched again, about three times as hard and from another seed. In rev-vdW-DF2 that found a state over 0.1 eV lower (3% of a mean formation energy) in 6 of them, by at most 0.8 eV. The larger ones among them had had about 50 to 65 starts on PET-MAD, where later ones have 112."], "first_starts_that_became_something_else_on_PET-MAD": {"CH3CH2CHCH2* + H*": 1}, "formation_energy_eV": {"reaction": "4 CH4(g) → CH3CH2CH2CH2* + 3.5 H2(g)", "rev-vdW-DF2": 1.38, "r²SCAN+rVV10": 1.56, "optB88-vdW": 1.35, "RPBE": 2.72, "range": "1.37 eV, 78% of their mean size (0.21 eV without RPBE)", "signs": "agree"}, "in_rev-vdW-DF2": {"bonded": "C to 1 Si and 1 Zr; H to 1 Zr", "bonds_to_the_slab_Å": {"C1–Si(s)": [1.94], "C1–Zr(s)": [2.82], "H3–Zr(s)": [2.23]}, "own_bonds_Å": {"C1–C4": 1.54, "C4–C7": 1.53, "C7–C10": 1.53}, "bader_charge_e": -0.68, "bader_charges_e": {"C1": -0.67, "C4": 0.05, "C7": 0.05, "C10": 0.02}, "work_function_eV": {"clean": 4.95, "with_it": 4.38}, "d_band_centre_of_the_bonded_atoms_when_clean_eV": 1.31, "largest_move_of_a_slab_atom_Å": 0.15, "wavenumbers_cm-1": "40 60 97 111 163 210 282 328 426 492 638 744 842 852 945 1009 1052 1068 1138 1204 1250 1262 1313 1326 1363 1381 1412 1426 1442 1448 2608 2842 2902 2926 2934 2951 2951 2985 3002", "poses_and_their_eV_above_it_on_the_structures_mesh": [["C to 1 Si and 1 Zr; H to 1 Zr", 0.0], ["C to 1 Si and 1 Zr; H to 1 Zr", 0.05]], "structure_Å": "C1 0.00 0.00 1.13; H2 -0.40 -0.95 1.52; H3 -0.94 0.62 1.04; C4 0.87 0.72 2.17; H5 1.13 1.73 1.79; H6 0.25 0.88 3.08; C7 2.15 -0.01 2.55; H8 2.82 -0.06 1.67; H9 2.69 0.59 3.30; C10 1.93 -1.43 3.09; H11 1.25 -1.42 3.96; H12 1.49 -2.09 2.33; H13 2.88 -1.88 3.40; Zr(s) -1.37 1.03 -1.11; Si(s) 0.89 -0.49 -0.53"}, "run_times": ["a search for a fragment's poses with the learned potential PET-MAD (67 atoms): 351 s on 16 vCPUs (AMD EPYC).", "relaxations with a learned potential, and not DFT (67 atoms): 25 s on one shared H100.", "rev-vdW-DF2 relaxation of a slab, 6 runs (54 to 67 atoms): 18 to 363 s each on 16 vCPUs (AMD EPYC, Intel Xeon).", "rev-vdW-DF2 single point on a slab, with a search for lower electronic states, 3 runs (54 to 67 atoms): 10 to 330 s each on 16 vCPUs (AMD EPYC, Intel Xeon).", "r²SCAN+rVV10 single point on a slab, with a search for lower electronic states, 2 runs (54 to 67 atoms): 80 to 227 s each on 16 vCPUs (AMD EPYC, Intel Xeon).", "optB88-vdW single point on a slab, with a search for lower electronic states, 2 runs (54 to 67 atoms): 43 to 75 s each on 16 vCPUs (AMD EPYC, Intel Xeon).", "RPBE single point on a slab, with a search for lower electronic states, 2 runs (54 to 67 atoms): 42 to 103 s each on 16 vCPUs (Intel Xeon).", "rev-vdW-DF2 force constants of an adsorbate by finite differences in the DFT code, 3 runs (67 atoms): 202 to 385 s each on 16 vCPUs (AMD EPYC, Intel Xeon)."]}